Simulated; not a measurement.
{"formula": "ScMgPd2", "space_group": "P4/mmm", "property": "optical response and colour of a metal", "method": {"name": "r²SCAN", "program": "dft", "known_error": "In our tests on 21 metals, its reflectance near 633 nm missed the measured one by 4 percentage points in the median, but by 19 to 28 in copper, TiN and AuAl₂, and in an earlier test by 38 in VN."}, "notes": ["The spectrum is that of independent particles, without local fields or spin–orbit coupling. The free electrons' damping isn't calculated, but taken as 0.1 eV. The transitions between bands are smeared by 0.1 eV, and their lifetimes, which would smooth peaks and dips, are left out.", "A reflectance is a flat surface's at normal incidence, and the colour is that of its mirror reflection in daylight. They and ε are means over polarisations. The film is free-standing and has that mean ε, and the sunlight is AM1.5G. The sphere is far smaller than the wavelength, and a value for a range is a mean over photon energy.", "The lowest plasmon is taken as the first energy at which ε₁ rises through zero with an ε₂ under 2, or under 5 if that zero is sharp. The strongest peak of energy loss can lie far higher. Over 8 eV ε₁ often grazes zero, so the plasmon can be many eV wide, and another zero could have counted. Its energy hasn't been tested against measurement."], "structure": {"cell": {"a": 3.263, "c": 6.339}, "sites": [["Sc", "1a", 0, 0, 0], ["Mg", "1b", 0, 0, 0.5], ["Pd", "2h", 0.5, 0.5, 0.2529]], "relaxed_in": "r²SCAN", "starting_structure": "a calculated one from the Alexandria database"}, "values": {"unscreened_plasma_energy_of_free_electrons_eV": 6.25, "least_unscreened_plasma_energy_over_polarisations_eV": 6.03, "polarisation_of_plasmon_and_onset": "none, as they are those of the mean ε", "lowest_plasmon_eV": 9.32, "interband_onset_eV": null, "reflectance_percent": {"450 nm": 37, "550 nm": 54, "633 nm": 57, "650 nm": 58}, "permittivity_at_633_nm": {"ε1": -4.9, "ε2": 11}, "interband_ε2": {"0.5 eV": 56, "0.75 eV": 21, "1 eV": 13, "1.25 eV": 11, "1.5 eV": 10, "2 eV": 10, "3 eV": 8.1, "5 eV": 8.7}, "plasmonic_quality_−ε1/ε2_at_633_nm": 0.46, "colour_CIELAB": {"L*": 78, "a*": -1, "b*": 16, "C*": 16}, "sunlight_absorbed_by_an_opaque_piece_percent": 35, "daylight_through_a_10_nm_film_percent": 43, "width_of_hyperbolic_range_eV": 0.0, "absorption_of_a_small_sphere_in_water_um2_per_um3": {"400 to 700 nm": 29, "700 to 1350 nm": 6.1}, "mean_interband_ε2_from_800_to_2500_nm": 19}, "ground_state": {"method": "r²SCAN", "program": "dft", "energy_above_hull_meV_per_atom": 0, "magnetic_order": "none"}, "notes_on_the_results": {"notes": ["The free electrons' plasma energy is 6.25 eV (6.0 across c and 6.6 along c). The mean ε₁ first rises through zero at 2.68 eV, but with an ε₂ of 7.2 that is too damped to count as a plasmon. The lowest zero that is sharp, or has little loss, is the plasmon at 9.32 eV.", "Up to 8 eV, the mean ε₂ of the transitions between bands has a local peak of 9.9 at 4.2 eV. It is already over 1 at 0.3 eV, the lowest energy that is looked at, so no onset is given. A clear window, in which it stays under 1 just above the plasmon, is looked for only where the plasmon lies under 5 eV.", "At 633 nm, by axis, ε is −3.5 + 12i across c and −7.7 + 6.8i along c. Depending on the polarisation, it reflects 52% across c and 67% along c, a contrast of 14 points by the unrounded values.", "Between 0.5 and 5 eV, a small sphere of it in water absorbs with its most prominent peak at 2.48 eV, where its cross-section for each volume is 37 μm² per μm³ and ε is −3.4 + 6.4i for the polarisation that absorbs most. By 5 eV that cross-section has risen further, to 53. The sphere's plasmon needs ε₁ near −3.5 and a small ε₂.", "From 4.32 eV to 5.24 eV, ε₁ is negative for one polarisation and positive for another, and that is the widest of several such stretches. But to count as hyperbolic it has to be larger in size than ε₂ in both, and no such range is 0.05 eV wide. Within that stretch it comes nearest at 5.03 eV, where ε is −2.6 + 8.9i across c and 2.5 + 8.8i along c."]}, "run_times": {"this_property": ["r²SCAN single point with independent-particle optics (4 atoms, 968 k-points, 36 empty bands, k·p interpolation between the k-points): 4.5 min on 4 vCPUs (AMD EPYC)."]}}